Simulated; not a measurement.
{"what": "The least recoil energy that knocks HfF off a surface, as in sputtering and in the ion step of plasma atomic layer etching", "surface": "a rearranged form of amorphous HfO₂ with F, then modified (O replaced by 2 F: 2 in the cell, or 1.7 per nm²)", "kick": "It's given to the group HfF, led by its Hf, along the outward normal. All its atoms get the same velocity, whereas a real collision usually hits one. Of a recoil of the Hf alone, only 90% would be the motion of the group as a whole, so its threshold could be quite different.", "series": "Other records change the material, its ending, the modifier, its coverage, the kicked atoms or the angle.", "method": "Born–Oppenheimer molecular dynamics in plane-wave PAW DFT, with r²SCAN in VASP, a cutoff of 400 eV and no dipole correction. It has Γ alone, Gaussian smearing of 0.08 eV, whose free energy it follows, and the PAW files F, H, Hf_pv and O.", "search": "The kicked atoms are given one common velocity, and the rest start still, at 0 K. Velocity Verlet moves them on VASP's forces, with no thermostat and a time step that keeps each move under about 0.1 Å. As bonds stretch, the electrons are solved again from spin-polarised starts, and a lower state is taken. A trial near the threshold then goes back to about where that state became the lower. The energy that it still gains is added to the outward motion of the kicked atoms and their ligands. A trial ends once the leading atom has turned back, or has come clear, with whatever it carries, by 2.5 Å more than the covalent radii's sum and at least 4 Å, or by 0.8 Å less once it's over the whole slab and pulled by under 0.2 eV/Å. One that does neither in 1.6 ps or 700 steps, or that nears the slab's next image, counts as not leaving. One that is clear counts as leaving if it has energy to spare. That is its kinetic energy along the normal, less the binding that remains and the numerical drift of the total energy, of which a hot molecule, or one with atoms that weren't kicked, is charged only its rise's share. The binding comes from the slab and the fragment calculated apart, each neutral and as it stands. Kicks are tried until one that takes it off and one that doesn't lie within 6%. That assumes that a stronger kick never does less, which can fail where the atom runs into others or can take them with it. Where that seemed likely, a weaker kick was tried too.", "limits": "This is one site and one direction, and counts only the first flight. What leaves is taken to be neutral, and the electrons stay in their lowest state that was found. Their total spin is free to change, which a real flight may be too quick for, and would then cost more. There are no vibrations, which would spread the threshold, and no spin–orbit coupling, which would lower it for a heavy open-shell atom. It isn't the ion energy at which sputtering begins, since an ion passes on only part of its energy, and that has to be turned outwards.", "check_against_measurements": "Three thresholds in r²SCAN were checked against electron-beam damage. A threshold's largest part is the energy to free an atom, which was checked by 24 elements' cohesive energies, without zero-point or spin–orbit terms. In r²SCAN those are a mean of 0.36 eV (6%) off, and the differences between elements 0.51 eV (25%), of which 94% have the right sign. The three thresholds meet the marks that were set beforehand, and those differences miss theirs, of 20%. Neither check has a surface of this sort, so it's unchecked.", "slab": "Hf₂₈F₁₂H₆O₅₃, over 119 Å². The slab was cut from a glass that the learned potential PET-MAD-S 1.6 quenched from the melt, and that r²SCAN+rVV10 relaxed to zero stress. Its lower part is held, and carries three split water molecules. That potential placed the water, and annealed the slab, and r²SCAN+rVV10 then chose among several forms. The top's F atoms took the places of the hydroxyls from four split water molecules. This is one patch of 1.2 nm² of one glass, whose sites differ from each other and from other patches'. All that, and any count in its name, describes the surface as it was first made. A further search with nothing added, on learned potentials and then in DFT, found a rearranged form, which is the start here. Its energy against the first, in eV a cell, is -0.29 in r²SCAN+rVV10, -0.28 in RPBE and -0.23 in rev-vdW-DF2. Back bonds broken: 5 Hf–F and 4 Hf–O. New ones: 3 Hf–O and 4 Hf–F. A real surface needn't have this form. The modified layer is the lowest, in r²SCAN+rVV10 in our DFT code, of those that learned potentials proposed after 6,585 trial structures. A plasma leaves a layer that is less ordered, and often thicker. Its lattice is r²SCAN+rVV10's, from our DFT code. Its free atoms were relaxed in r²SCAN in VASP, to a largest force of 0.04 eV/Å.", "threshold_in_r²SCAN": {"eV": 18.4, "between_eV": [17.67, 18.64], "found": "where the spare energy vanishes, by interpolation", "the_Hf_leaves_just_above_it_as": "HfF₃O"}, "doubts": ["Some of these results are doubtful; see the notes after them."], "the_kicked_atoms": {"about": "In r²SCAN, before the kick. Bonds are judged by distance, up to 1.25 times the covalent radii's sum, but none is counted between a compound's cations, and only one for an H on a non-metal. Bader's charges scatter by about 0.1 e between like atoms.", "kicked_mass_Da": 197.5, "depth_of_the_Hf_under_the_highest_atom_Å": 3.35, "bonds_to_the_rest_Å": {"Hf–O": [2.05, 2.05, 2.08, 2.69, 2.99], "Hf–F": [2.14, 2.16]}, "bonds_within_the_group_Å": {"Hf–F": [1.91]}, "in_the_way": "Going straight, a kicked Hf would pass 3.09 Å from Hf 63. They're 3.48 Å apart at rest, and their covalent radii sum to 3.50. So it probably has to squeeze past, and the threshold may not be a measure of its bonds alone.", "Bader_charges_e": {"the_kicked_Hf": 2.69, "the_whole_group": 2.0, "mean_of_the_atoms_that_hold_it": {"F": -0.73, "O": -1.28}}, "the_slab's_gap_on_these_k_points_eV": 4.38}, "frozen_removal_energy": {"about": "The energy to take the kicked atoms far away with every atom frozen, theirs and the slab's, as single points on the r²SCAN structure. The slab and the free atoms are each neutral, and each the lowest that a few starting spins led to. The other methods start from r²SCAN's electronic states, and only rVV10 has long-range dispersion. Nothing relaxes, so it's more than a desorption energy.", "eV": {"r²SCAN": 20.42, "r²SCAN+rVV10": 20.79, "PBEsol": 19.95, "RPBE": 17.86, "HSE06": 20.47}, "the_methods": "agree that it costs energy", "spread_eV": 2.93, "spread_%_of_r²SCAN's": 14.4, "moments_in_r²SCAN_μB": {"free HfF": 1, "the slab that is left": 3.0}}, "trials_in_r²SCAN": [{"kick_eV": 14.3, "outcome": "the Hf turned back", "after_fs": 332, "steps_calculated": 121, "highest_rise_of_the_group's_centre_Å": 4.04, "drift_of_the_total_energy_%_of_the_kick": 4.8}, {"kick_eV": 17.67, "outcome": "HfF₃O comes clear, but would fall back", "after_fs": 274, "steps_calculated": 108, "highest_rise_of_the_group's_centre_Å": 5.69, "binding_that_remains_eV": 2.81, "spare_eV": -0.86, "drift_of_the_total_energy_%_of_the_kick": 3.4}, {"kick_eV": 18.64, "outcome": "HfF₃O leaves", "after_fs": 275, "steps_calculated": 111, "highest_rise_of_the_group's_centre_Å": 6.11, "binding_that_remains_eV": 2.49, "spare_eV": 0.28, "drift_of_the_total_energy_%_of_the_kick": 3.2}, {"kick_eV": 19.78, "outcome": "HfF₃O leaves", "after_fs": 275, "steps_calculated": 114, "highest_rise_of_the_group's_centre_Å": 6.56, "kinetic_energy_along_the_normal_eV": 4.23, "binding_that_remains_eV": 2.2, "spare_eV": 1.65, "gained_by_changes_of_spin_state_eV": 0.01, "drift_of_the_total_energy_%_of_the_kick": 3.1}, {"kick_eV": 28.88, "outcome": "HfF₃O leaves", "after_fs": 175, "steps_calculated": 101, "highest_rise_of_the_group's_centre_Å": 6.18, "kinetic_energy_along_the_normal_eV": 11.88, "binding_that_remains_eV": 1.88, "spare_eV": 9.71, "gained_by_changes_of_spin_state_eV": 0.06, "drift_of_the_total_energy_%_of_the_kick": 1.5}], "the_slowest_flight_that_left": {"about": "In r²SCAN, after the kick of 18.64 eV. The rise, the kinetic energy and the pull are along the normal, for the centre of mass of the kicked atoms with any ligands that hung on them, less any that have broken away. Their moment is that within the PAW spheres, which hold only part of it.", "columns": ["fs", "rise_Å", "kinetic_energy_eV", "the_cell's_potential_energy_eV", "pull_back_eV_per_Å", "moment_μB"], "rows": [[13.77, 0.57, 16.45, 1.99, 6.11, 0.0], [25.37, 1.02, 13.54, 4.01, 6.72, 0.0], [39.99, 1.52, 10.32, 5.59, 6.03, 0.0], [57.12, 2.02, 8.04, 6.48, 2.06, 0.0], [76.79, 2.56, 7.29, 8.17, 3.32, 0.0], [96.63, 3.05, 5.05, 9.58, 4.04, 0.0], [119.86, 3.54, 4.09, 10.39, 2.84, 0.0], [146.58, 4.02, 3.11, 10.88, -0.86, 0.0], [176.03, 4.54, 2.83, 11.66, 1.26, 0.0], [203.44, 5.0, 3.11, 11.41, 0.46, 0.0], [235.34, 5.54, 2.88, 12.17, 0.44, 0.0], [267.12, 6.0, 1.74, 11.73, -2.46, 0.0]], "hardest_pull_eV_per_Å": 6.72, "at_a_rise_of_Å": 0.93, "as_HfF₃O_comes_clear": {"angle_from_the_normal_deg": 17, "kinetic_energy_of_its_sideways_motion_eV": 0.29, "kinetic_energy_of_its_rotation_and_vibration_eV": 1.62, "kinetic_energy_of_the_slab_eV": 2.22, "largest_move_of_an_atom_of_the_slab_Å": 1.37}}, "tests_of_the_method": {"The frozen removal energy in r²SCAN on a shifted 2×2 mesh": {"eV": 20.41, "difference_eV": 0.0, "difference_%": 0.0}}, "structure": {"about": "In Å, with atoms counted from 0.", "cell": [[11.045, 0.0, 0.0], [-0.301, 10.819, 0.0], [0.0, 0.0, 26.6]], "symbols": ["O", "O", "O", "Hf", "Hf", "O", "O", "O", "Hf", "O", "Hf", "Hf", "O", "O", "O", "O", "O", "Hf", "O", "Hf", "Hf", "O", "O", "O", "O", "O", "O", "Hf", "O", "O", "Hf", "O", "Hf", "Hf", "O", "Hf", "O", "O", "O", "Hf", "O", "H", "H", "O", "H", "H", "O", "H", "H", "O", "Hf", "O", "O", "O", "O", "O", "Hf", "Hf", "O", "O", "Hf", "O", "O", "Hf", "O", "O", "O", "O", "Hf", "O", "Hf", "O", "Hf", "O", "O", "O", "O", "Hf", "F", "Hf", "F", "Hf", "Hf", "O", "F", "Hf", "O", "Hf", "F", "F", "F", "F", "O", "O", "F", "F", "F", "F", "F"], "positions": [[4.261, 1.958, 4.916], [9.528, 8.735, 4.066], [10.165, 4.413, 4.75], [1.026, 4.792, 4.981], [-0.088, 9.996, 4.558], [4.146, 7.474, 2.655], [6.901, 8.256, 4.61], [1.971, 3.436, 3.627], [3.057, 7.979, 4.209], [5.046, 4.194, 6.951], [2.333, 1.742, 4.914], [5.618, 2.347, 6.356], [9.872, 0.572, 5.287], [7.57, 2.533, 5.751], [1.544, 9.102, 3.87], [0.983, 5.385, 6.872], [2.018, 6.307, 4.3], [8.725, 8.243, 5.782], [9.403, 6.454, 6.39], [8.717, 4.309, 6.109], [5.617, 9.168, 6.042], [10.53, 9.066, 6.431], [4.279, 2.08, 8.061], [5.564, 0.263, 6.567], [1.72, 0.124, 5.932], [3.958, 7.954, 6.117], [6.887, 7.56, 6.973], [8.797, 1.012, 6.78], [7.66, 9.826, 6.836], [9.74, 2.813, 7.216], [-0.152, 6.857, 7.828], [7.726, 4.499, 7.956], [0.732, 10.249, 7.7], [0.517, 3.438, 7.92], [1.548, 3.061, 6.13], [6.206, 5.764, 7.69], [1.466, 8.172, 7.661], [6.846, 1.814, 8.203], [5.192, 9.052, 8.168], [3.387, 7.977, 8.179], [6.962, 5.309, 5.578], [6.879, 6.044, 4.958], [6.892, 8.544, 3.691], [1.034, 0.885, 3.479], [0.503, 1.544, 3.021], [2.618, 3.776, 3.006], [4.565, 9.685, 4.312], [4.377, 10.627, 4.22], [3.936, 6.808, 2.0], [4.176, 6.123, 8.343], [4.106, 3.965, 8.821], [9.343, 8.133, 8.701], [10.035, 0.155, 8.229], [10.325, 5.046, 8.606], [5.852, 4.412, 9.641], [2.814, 10.214, 8.586], [5.184, 0.31, 8.605], [7.311, 8.696, 8.764], [1.011, 1.485, 8.351], [3.909, 3.021, 10.967], [7.482, 3.121, 9.562], [-0.047, 3.128, 10.197], [0.337, 6.964, 9.933], [4.292, 4.933, 12.887], [6.747, 6.873, 9.451], [0.483, 9.871, 9.845], [4.49, 0.269, 10.529], [6.645, 10.51, 9.468], [10.784, 1.034, 9.985], [8.359, 4.419, 10.89], [10.219, 5.163, 10.57], [8.86, 1.678, 10.146], [2.353, 10.285, 10.704], [2.126, 3.958, 9.161], [6.575, 1.963, 11.003], [7.877, 8.937, 10.772], [2.847, 8.092, 10.166], [9.876, 8.568, 10.659], [6.22, 4.497, 12.387], [7.162, 6.077, 11.291], [4.811, 2.92, 13.546], [7.89, 0.177, 11.122], [4.929, 1.605, 11.994], [1.617, 1.285, 11.046], [6.508, 0.168, 12.671], [1.841, 3.349, 11.082], [9.101, 6.733, 11.141], [1.773, 7.031, 11.459], [2.832, 6.469, 13.14], [3.473, 0.423, 12.731], [5.117, 6.519, 11.841], [4.686, 5.405, 14.643], [0.803, 5.1, 11.707], [9.902, -0.262, 11.386], [3.143, 5.4, 10.999], [2.557, 3.797, 13.026], [2.145, 8.993, 12.273], [11.102, 7.934, 12.249], [7.334, 6.885, 13.016]], "held_atoms": [0, 1, 2, 3, 4, 5, 6, 7, 8, 9, 10, 11, 12, 13, 14, 15, 16, 17, 18, 19, 20, 21, 22, 23, 24, 25, 26, 27, 28, 29, 30, 31, 32, 33, 34, 35, 36, 37, 38, 39, 40, 41, 42, 43, 44, 45, 46, 47, 48], "kicked_atoms": [79, 98], "direction_of_the_kick": [0, 0, 1], "moves_of_over_0.2_Å_by_the_end_of_the_trial_at_18.64_eV": {"O 59": [-0.12, 0.03, 0.58], "Hf 60": [0.0, 0.18, 0.14], "Hf 63": [-0.56, -0.25, 0.6], "O 67": [-0.12, -0.13, 0.28], "O 69": [0.25, 0.02, 0.04], "Hf 70": [0.18, -0.17, 0.03], "O 73": [0.01, -0.08, 0.19], "O 75": [0.22, -0.09, 0.0], "O 76": [0.07, 0.03, 0.24], "Hf 77": [0.19, 0.09, -0.1], "F 78": [0.51, 2.39, 4.57], "Hf 79": [1.21, 0.15, 6.18], "F 80": [0.51, 0.56, -0.06], "Hf 85": [0.01, -0.27, 0.16], "O 86": [0.0, -0.94, 4.79], "Hf 87": [-0.01, 0.02, 0.24], "F 88": [-0.24, 0.06, 0.45], "F 89": [0.12, 0.1, 0.31], "F 90": [4.05, 1.28, 6.55], "F 91": [-0.97, -0.69, 0.68], "O 92": [0.25, -0.05, -0.03], "F 94": [0.48, 0.35, 0.65], "F 95": [-0.36, -0.32, 0.39], "F 96": [-0.41, 0.1, 0.02], "F 97": [-0.27, -0.45, -0.02], "F 98": [1.13, -2.35, 5.42]}}, "notes_on_the_results": {"doubts": ["At 18.64 eV, HfF₃O came clear with no moment, though it has an odd number of electrons when neutral. So it's probably an ion there, and the binding that remains, 2.49 eV (13% of the kick), includes the cost of making it neutral. As an ion, it may leave after a weaker kick."]}, "run_times": ["r²SCAN relaxation in VASP (99 atoms): 799 s on 16 vCPUs (AMD EPYC).", "single point in VASP (r²SCAN), 8 runs (94 to 99 atoms): 208 to 3,554 s each on 16 vCPUs (AMD EPYC, Intel Xeon).", "single points of a free atom or molecule in VASP, in several spin states (r²SCAN), 5 runs (2 to 5 atoms): 85 to 455 s each on 16 vCPUs (AMD EPYC).", "a leg of a r²SCAN trajectory in VASP, 19 runs (99 atoms): 1,429 to 5,920 s each on 16 vCPUs (AMD EPYC, Intel Xeon).", "single points in VASP (r²SCAN, r²SCAN+rVV10, PBEsol, RPBE), 2 runs (97 to 99 atoms): 363 to 2,840 s each on 16 vCPUs (AMD EPYC).", "single points of a free atom or molecule in VASP, in several spin states (r²SCAN, r²SCAN+rVV10, PBEsol, RPBE) (2 atoms): 107 s on 16 vCPUs (AMD EPYC).", "r²SCAN single point in VASP, with Bader's charges by critic2 (99 atoms): 219 s on 16 vCPUs (Intel Xeon).", "single points in VASP (r²SCAN, HSE06), 2 runs (97 to 99 atoms): 912 to 4,487 s each on 16 vCPUs (AMD EPYC, Intel Xeon).", "single points of a free atom or molecule in VASP, in several spin states (r²SCAN, HSE06) (2 atoms): 121 s on 16 vCPUs (AMD EPYC)."]}